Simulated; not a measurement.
{"formula": "Rb2SiTe2S", "space_group": "P-1", "property": "band gap", "method": {"name": "HSE06, without phonons or spin–orbit coupling, but for the values that name the coupling", "program": "dft", "known_error": "In our tests on 150 semiconductors to which it gave 1 to 4 eV, HSE06 missed the measured gap by 0.3 eV on average, and was up to about 1 eV too narrow in ionic ones."}, "notes": ["The change that spin–orbit coupling makes to the gap is from HSE06 made self-consistent with it.", "In our tests on 16 gaps under 4 eV, HSE06 with the coupling was 0.2 eV narrower than measured on average, and it can be 1 eV narrower in an ionic crystal.", "Coordinates of k are in the reciprocal axes of the conventional cell."], "structure": {"cell": {"a": 7.288, "b": 8.01, "c": 9.328, "alpha": 85.47, "beta": 63.93, "gamma": 66.58}, "sites": [["Rb", "2i", 0.1388, 0.0939, 0.1786], ["Rb", "2i", 0.258, 0.3168, 0.6548], ["Si", "2i", 0.4457, 0.4557, 0.168], ["Te", "2i", 0.2084, 0.6933, 0.3993], ["Te", "2i", 0.4093, 0.8605, 0.77], ["S", "2i", 0.2819, 0.4762, 1.0134]], "relaxed_in": "r²SCAN+rVV10", "starting_structure": "a calculated one from the Open Quantum Materials Database"}, "values": {"band_gap_eV": 2.73, "gap_type": "direct", "valence_top_at": "zone-boundary point k = (0, 0.5, 0)", "conduction_bottom_at": "zone-boundary point k = (0, 0.5, 0)", "least_direct_gap_eV": 2.73, "band_gap_with_spin_orbit_eV": 2.61, "least_direct_gap_with_spin_orbit_eV": 2.61}, "ground_state": {"method": "r²SCAN+rVV10", "program": "dft", "energy_above_hull_meV_per_atom": 10, "band_gap_eV": 2.19, "band_gap_with_spin_orbit_eV": 2.09, "magnetic_order": "none"}, "run_times": {"this_property": ["HSE06 single point with band energies (12 atoms, 24 k-points, bands at 5 k-points): 52 s on 32 vCPUs (Intel Xeon).", "HSE06 single point (12 atoms, 12 k-points): 15 s on 16 vCPUs (Intel Xeon).", "HSE06+SOC single point (12 atoms, 12 k-points): 77 s on 16 vCPUs (Intel Xeon).", "Together these used 52 vCPU-minutes."]}}